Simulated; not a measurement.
{"series": "on hydroxylated hexagonal La₂O₃(0001), with 10.0 OH per nm²: first MCl₄ binds at O–H and loses Cl as HCl; and in this step the grafted group loses Cl as HCl to another O–H", "what_changes": "the central atom M", "about": "These values are gathered from the members' own records, and the series may have further members that aren't given here. A pair of members is compared in the methods that have both. The methods disagree on it if two put it in opposite orders, each by more than any stated margin, and it's otherwise too close to tell if one is within that margin. Signs are counted likewise. A percentage is null where the mean size is within the margin. Agreement between methods doesn't show that they're right.", "quantities": [{"quantity": "the barrier from the lowest earlier minimum on the surface to the saddle, in eV"}, {"quantity": "the largest rise on the whole way from the reactants to the products, any desorption included, in eV", "methods_and_checks": ["Plane-wave PAW DFT on slabs in the DFT code, with no zero-point terms. A learned potential proposed the structures, r²SCAN+rVV10 converged them, and any other method is a single point on those. This sort of step missed our check against measurements. Against 4 measured apparent activation energies, of silanes with silica's OH and of water with Al–CH₃, with zero-point terms added, r²SCAN+rVV10 was off by 0.27 eV on average (31% of their mean size), and too low in 2. On the same structures the error was 0.26 eV (30%) in HSE06-D3(BJ), 0.28 eV (33%) in rev-vdW-DF2, 0.48 eV (56%) in RPBE. Of 5 differences over 0.3 eV between those cases, r²SCAN+rVV10 had the right sign in 3, and was off by 0.45 eV (55%) on average. One reference was measured in supercritical CO₂, and one is our slope through two measured rates. No barrier of a metal precursor, or on a nitride, was checked. As a rough test of energies, one molecule's ligand exchanges in r²SCAN+rVV10 released this share of a whole cycle's measured heat, which includes the film's condensation: 72% for Al₂O₃. RPBE has no dispersion term, so can put a state that dispersion binds, as it does a large adsorbed molecule, far too high. The methods' agreement is therefore also counted without it."], "members": [{"member": "Hf", "note": "Its own record lists a doubt.", "r²SCAN+rVV10": 2.18, "HSE06-D3(BJ)": 2.15, "rev-vdW-DF2": 1.87, "RPBE": 1.4, "ωB97M-V": 2.31}, {"member": "Ti", "note": "No saddle was found.", "r²SCAN+rVV10": 1.53, "HSE06-D3(BJ)": 1.5, "rev-vdW-DF2": 1.28, "RPBE": 0.64, "ωB97M-V": 1.54}, {"member": "Zr", "note": "Its own record lists a doubt. Its step draws two distant sites together, and its energies may be far lower at a closer pair. Its largest rise ends at a product far above its lowest.", "r²SCAN+rVV10": 2.41, "HSE06-D3(BJ)": 2.4, "rev-vdW-DF2": 2.13, "RPBE": 1.61, "ωB97M-V": 2.46}], "agreement": {"margin": 0.03, "all methods but RPBE": {"on_each_member's_sign": {"agree": 3, "disagree": 0}, "on_each_pair's_order": {"agree": 3, "disagree": 0}}, "all methods": {"on_each_member's_sign": {"agree": 3, "disagree": 0}, "on_each_pair's_order": {"agree": 3, "disagree": 0}}, "HSE06-D3(BJ) against r²SCAN+rVV10": {"on_each_member's_sign": {"agree": 3, "disagree": 0}, "on_each_pair's_order": {"agree": 3, "disagree": 0}, "mean_difference": -0.0233, "mean_absolute_difference_as_percent_of_the_mean_size": 1.1, "mean_absolute_difference_in_changes_between_members_as_percent_of_their_mean_size": 2.3}, "rev-vdW-DF2 against r²SCAN+rVV10": {"on_each_member's_sign": {"agree": 3, "disagree": 0}, "on_each_pair's_order": {"agree": 3, "disagree": 0}, "mean_difference": -0.28, "mean_absolute_difference_as_percent_of_the_mean_size": 13.7, "mean_absolute_difference_in_changes_between_members_as_percent_of_their_mean_size": 6.8}, "ωB97M-V against r²SCAN+rVV10": {"on_each_member's_sign": {"agree": 3, "disagree": 0}, "on_each_pair's_order": {"agree": 3, "disagree": 0}, "mean_difference": 0.0633, "mean_absolute_difference_as_percent_of_the_mean_size": 3.1, "mean_absolute_difference_in_changes_between_members_as_percent_of_their_mean_size": 13.6}, "RPBE against r²SCAN+rVV10": {"on_each_member's_sign": {"agree": 3, "disagree": 0}, "on_each_pair's_order": {"agree": 3, "disagree": 0}, "mean_difference": -0.823, "mean_absolute_difference_as_percent_of_the_mean_size": 40.4, "mean_absolute_difference_in_changes_between_members_as_percent_of_their_mean_size": 12.5}}}, {"quantity": "the reaction energy, in eV", "methods_and_checks": ["Plane-wave PAW DFT on slabs in the DFT code, with no zero-point terms. A learned potential proposed the structures, r²SCAN+rVV10 converged them, and any other method is a single point on those. This sort of step missed our check against measurements. Against 4 measured apparent activation energies, of silanes with silica's OH and of water with Al–CH₃, with zero-point terms added, r²SCAN+rVV10 was off by 0.27 eV on average (31% of their mean size), and too low in 2. On the same structures the error was 0.26 eV (30%) in HSE06-D3(BJ), 0.28 eV (33%) in rev-vdW-DF2, 0.48 eV (56%) in RPBE. Of 5 differences over 0.3 eV between those cases, r²SCAN+rVV10 had the right sign in 3, and was off by 0.45 eV (55%) on average. One reference was measured in supercritical CO₂, and one is our slope through two measured rates. No barrier of a metal precursor, or on a nitride, was checked. As a rough test of energies, one molecule's ligand exchanges in r²SCAN+rVV10 released this share of a whole cycle's measured heat, which includes the film's condensation: 72% for Al₂O₃. RPBE has no dispersion term, so can put a state that dispersion binds, as it does a large adsorbed molecule, far too high. The methods' agreement is therefore also counted without it."], "members": [{"member": "Hf", "note": "Its own record lists a doubt.", "r²SCAN+rVV10": 1.8, "HSE06-D3(BJ)": 1.76, "rev-vdW-DF2": 1.6, "RPBE": 1.18, "ωB97M-V": 1.84}, {"member": "Ti", "r²SCAN+rVV10": 1.53, "HSE06-D3(BJ)": 1.5, "rev-vdW-DF2": 1.28, "RPBE": 0.64, "ωB97M-V": 1.54}, {"member": "Zr", "note": "Its own record lists a doubt. Its step draws two distant sites together, and its energies may be far lower at a closer pair. Its largest rise ends at a product far above its lowest.", "r²SCAN+rVV10": 1.84, "HSE06-D3(BJ)": 1.8, "rev-vdW-DF2": 1.64, "RPBE": 1.2, "ωB97M-V": 1.87}], "agreement": {"margin": 0.03, "all methods but RPBE": {"on_each_member's_sign": {"agree": 3, "disagree": 0}, "on_each_pair's_order": {"agree": 2, "disagree": 0, "too_close_to_tell": 1}}, "all methods": {"on_each_member's_sign": {"agree": 3, "disagree": 0}, "on_each_pair's_order": {"agree": 2, "disagree": 0, "too_close_to_tell": 1}}, "HSE06-D3(BJ) against r²SCAN+rVV10": {"on_each_member's_sign": {"agree": 3, "disagree": 0}, "on_each_pair's_order": {"agree": 3, "disagree": 0}, "mean_difference": -0.0367, "mean_absolute_difference_as_percent_of_the_mean_size": 2.1, "mean_absolute_difference_in_changes_between_members_as_percent_of_their_mean_size": 3.2}, "rev-vdW-DF2 against r²SCAN+rVV10": {"on_each_member's_sign": {"agree": 3, "disagree": 0}, "on_each_pair's_order": {"agree": 3, "disagree": 0}, "mean_difference": -0.217, "mean_absolute_difference_as_percent_of_the_mean_size": 12.6, "mean_absolute_difference_in_changes_between_members_as_percent_of_their_mean_size": 16.1}, "ωB97M-V against r²SCAN+rVV10": {"on_each_member's_sign": {"agree": 3, "disagree": 0}, "on_each_pair's_order": {"agree": 2, "disagree": 0, "too_close_to_tell": 1}, "mean_difference": 0.0267, "mean_absolute_difference_as_percent_of_the_mean_size": 1.5, "mean_absolute_difference_in_changes_between_members_as_percent_of_their_mean_size": 9.7}, "RPBE against r²SCAN+rVV10": {"on_each_member's_sign": {"agree": 3, "disagree": 0}, "on_each_pair's_order": {"agree": 2, "disagree": 0, "too_close_to_tell": 1}, "mean_difference": -0.717, "mean_absolute_difference_as_percent_of_the_mean_size": 41.6, "mean_absolute_difference_in_changes_between_members_as_percent_of_their_mean_size": 87.1}}}]}